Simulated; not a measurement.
{"formula": "Cs2NbOCl5", "space_group": "I4mm", "property": "band gap", "method": {"name": "HSE06, without phonons or spin–orbit coupling, but for the values that name the coupling", "program": "dft", "known_error": "In our tests on 25 oxides of early transition metals to which it gave 2 to 4 eV, HSE06 missed the measured gap, mostly an edge of absorption, by 0.4 eV on average, and was usually too wide."}, "notes": ["Coordinates of k are in the reciprocal axes of the conventional cell."], "values": {"band_gap_eV": 3.33, "gap_type": "indirect", "valence_top_at": "Γ", "conduction_bottom_at": "zone-boundary point k = (0, 0, 1)", "least_direct_gap_eV": 3.39, "least_direct_gap_at": "Γ", "band_gap_with_spin_orbit_eV": 3.29}, "structure": {"cell": {"a": 7.01, "c": 10.568}, "sites": [["Cs", "4b", 0, 0.5, 0], ["Nb", "2a", 0, 0, 0.2301], ["O", "2a", 0, 0, 0.0672], ["Cl", "2a", 0, 0, 0.4808], ["Cl", "8c", 0.2431, 0.2431, 0.2514]], "relaxed_in": "r²SCAN+rVV10", "starting_structure": "a calculated one from the Alexandria database"}, "ground_state": {"method": "r²SCAN+rVV10", "program": "dft", "energy_above_hull_meV_per_atom": 0, "band_gap_eV": 2.39, "magnetic_order": "none"}, "notes_on_the_results": {"notes": ["The gap with spin–orbit coupling is HSE06's, less the 0.04 eV that the coupling takes from the gap in r²SCAN on this structure."]}, "run_times": {"this_property": ["HSE06 single point with band energies (9 atoms, 75 k-points, bands at 5 k-points): 29 s on 16 vCPUs (Intel Xeon).", "r²SCAN single point, 2 runs (9 atoms): 12 s (75 k-points) and 23 s (144 k-points) on 4 vCPUs (Intel Xeon).", "r²SCAN single point with band energies, 2 runs (9 atoms, 75 k-points): 15 s (bands at 6 k-points) and 28 s (bands at 42 k-points) on 4 vCPUs (Intel Xeon).", "r²SCAN+SOC single point with band energies (9 atoms, 75 k-points, with a search for the band edges over many further k-points): 40 s on 16 vCPUs (Intel Xeon).", "Together these used 24 vCPU-minutes.", "Of these, the runs added for a study of the band edges with spin–orbit coupling (methods run: r²SCAN, r²SCAN+SOC) used 16 vCPU-minutes.", "A calculation may also rest on runs that weren't added for it."]}}